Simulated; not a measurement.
{"film": "ZrSi2", "face": "ZrSi₂(021)", "precursor": "ZrF4", "co_reactants": ["Si2H6"], "about": "A calculated cycle of thermal atomic layer deposition (ALD), in growth on one face of the film itself, so it says nothing of nucleation on another material. Its values are calculated, and use a measurement only where they say so. The precursor and the process may never have been tried, and volatility wasn't calculated. * marks an adsorbed species, (g) a gas and (s) a solid. Formulas show which atoms are joined, and no multiple bonds.", "caveat": "In rev-vdW-DF2's tests of this slab with Cl, CO and an adatom, a finer k-mesh than the energies' moved an energy of adsorption by up to 0.02 eV (1.3%), a wider cell (where the site was the same) by 0.03 eV (2.3%), and more held layers by 0.10 eV (7.1%), where the percentages are of those energies' mean size. By rev-vdW-DF2's static energies this ending would take up more Si even at the film's Si-poor limit, so a lone fragment here binds to a face that would probably be partly covered.", "series": ["Thermal ALD on ZrSi₂(021) with Si2H6, in which the metal's precursor changes", "Thermal ALD on ZrSi₂(021) from ZrF4, in which the co-reactant changes", "Thermal ALD from ZrF4 and Si2H6, in which the film or its face changes"], "conditions": "ZrF4 at 10 Pa for 2 s, then Si2H6 at 100 Pa for 10 s, each followed by 5 s in vacuum. Single ZrF4 units are in equilibrium with larger molecules, which are taken to land as such units with no barrier.", "method": {"slab": "The slab was cut from the crystal at rev-vdW-DF2's lattice (a = 3.698, b = 14.789, c = 3.674 Å), and is 8.9 Å thick, with its lowest 56% of atoms held and Si outermost. In rev-vdW-DF2 it had the lowest surface energy, by only 2.8%, of 36 endings of 9 low-index faces that aren't polar, each in its smallest cell, at chemical potentials midway between those of the film's equilibria with its two neighbouring solids.", "dft": "Plane-wave PAW DFT in our DFT code. Each adsorbed fragment and each step was calculated alone on a slab about 11 to 14 Å wide. Learned potentials proposed poses and paths, and rev-vdW-DF2 gave the structures and the adsorbates' harmonic vibrations. r²SCAN+rVV10, optB88-vdW and RPBE are single points on those. optB88-vdW is close kin to rev-vdW-DF2, so their agreement shows little. RPBE has no dispersion, and can leave a molecule unbound on those structures, which acts as a false barrier to its landing, so its kinetics means little for bulky precursors.", "network": "The steps were listed by rule: the loss of each ligand, the scissions of small fragments, chosen transfers of H and of ligands, and the ways to volatile products. A step outside that list may be faster. A metal complex or silane that any of our cycles doses is taken only in the pose in which it lands, even where a step makes it on the face. Some have a form that is lower by 0.2 to about 2 eV, so such a step can be far too slow.", "rates": "Harmonic transition-state theory, on the adsorbates' own modes less a saddle's lowest, with those under 50 cm⁻¹ raised to that, and ideal gases with their full entropy. There's no tunnelling, and equivalent paths count once. Diffusion and a molecule's landing in its adsorbed state are assumed to have no barrier. An atom joins or leaves a solid, with no barrier, as a bare adatom. On a flat face a lone one usually lies well above the solid, so the last ligand may leave more easily at a real step or island. A metal atom can also do so with one of the face's O, as at a kink, and in a further run with one halogen. Either can give etching, which may or may not be real. Where DFT's layers of a compound film's own elements, or of Al or Zn, gather into islands, atoms also pass straight between those and the solids, which can speed etching as well as growth, though a step's values are a lone adatom's. Other atoms first have to leave theirs.", "simulation": "Our own mean-field rate equations, with 15 sites a nm² and nothing fitted to measurements, ran from the clean face for up to 100 cycles. Residues can go on building up for thousands, so even a growth that isn't marked as still changing may later fall, or stop. By-products never return, one with a metal, Si or B but no C or H leaves no faster than its vapour pressure in that functional allows (where it isn't also a reactant, and the calculated solids and 100 Pa of O2 can make it up; RPBE's is often many powers of ten above the others', and can give false etching), and the face keeps its structure. In a cycle, residues stay on top and block the face, and a solid that their chemical potentials favour is only noted. The precursor was also run by itself, on the steps that all its cycles on this face share, and once more with its metal's carbides, nitrides, oxides and phosphides free to grow and one atomic layer of the film within reach. Any carbon of its own can also become graphite, with no barrier, in a third such run, and in no other. In those three its own O, and its N except on a nitride, are crowded as its other fragments are. No other solid has a surface of its own, so the model can miss the growth of an oxide that ends a real window. The cycles ended sooner only where they repeated exactly, or were very slow to integrate. Any others are marked as still changing if their deposit varied by over 5% plus 0.005 atoms a nm² in the last 30, unless they swing. A swing's mean can depend on the time steps. The metal and each calculated compound of the film's two elements can grow, with no barrier to nucleation or to mixing, though a bare metal atom reaches a compound only through its pure solid, and one atomic layer of the earlier film can react in each cycle, or in the whole of a reactant's run by itself. Many windows rest on that depth. Si or B that nothing takes up stays adsorbed, so its dose limits itself by assumption. Bare foreign adatoms that are under 1e-20 a site name no solid, unless the face also holds islands of them, or bare carbon chains.", "crowding": "A fragment's binding weakens as in DFT's layers of it, or of one with the same two or more atoms other than H, and steeply beyond the densest, which a small cell can make too sharp for a large ligand. Any other, and NH3, is raised by the layer's spreading pressure times its van der Waals footprint, and if it's volatile by at most its binding. Any attraction in DFT's layers is left out, unless single atoms gather into islands. A gas with a calculated vapour pressure counts as volatile above 1e-4 Pa, a sharp switch that can itself start or stop the growth. Only this cycle's own layers lend their curves, so another cycle on this face may crowd the same fragment differently. A molecule that may lie on top of the layer takes almost no room, so one that evaporates slowly can pile up past a layer. A metal complex's saddle is raised as its reactants are, and any other by the mean of its two sides. There are no hydrogen bonds between unlike species, so NH3 and H2O are hindered too much. In 5678 of our rev-vdW-DF2 calculations of a fragment or a saddle in a layer of another, made after this rule was chosen, the mean rise was 0.52 eV, and 0.80 eV by this rule, whose mean error was 0.50 eV (77% of the rises' mean size). 40% of those layers were of O, CO, Cl or F, and 75% on pure metals. A full layer can jam, since a step's products need their whole size in it, which can give a false lack of growth. Growth can be very sensitive to those sizes: making one residue 7% smaller cut one cycle's a hundredfold, and giving fragments that differ only in H their own sizes, in place of one, moved some onsets by over 200 K, in several functionals alike. The model also assumes that H crowds only H, that bare metal atoms crowd only each other, that a co-reactant's own O, N, halogen, Si, B, Al or Zn species crowd only each other (but for O beside a halide or oxide precursor), and that all the rest crowd each other. In DFT's layers those groups do crowd each other. The assumption stands in for a real layer's defects and for reactions on top of it, so the groups' amounts can add up to more than a real face holds. One further run has a single group."}, "checks_against_measurements": ["This model missed our pass mark against published processes (70% of each outcome right, and temperatures within 50 K, better than guessing their median and 75% in order). So did an earlier version, whose cases guided its changes. It ran at its own doses, on flat faces, and is fitted to no case, but wasn't built blind to any. Growth counted, self-limited or not, at any temperature that the paper tried, unless one foreign solid stayed favoured. The figures are rev-vdW-DF2's. Its new cases are too few for a pass. Of 6 processes that grew the metal, it grew it in 3, but all of those are just old cases with one more dose. In 6 that grew an oxide or a nitride, it grew no metal, but nothing else either. For 7 precursors, its temperatures of decomposition were a mean 219 K from the published ones (42% of the absolute temperature; +162 K with its sign), or 120 K (23%; +40 K) if their carbon can become graphite, against 85 K for guessing their median. Many of the published ones are only upper bounds, and one is disputed. On the old cases, which are no test of the changes, it grew the metal in 19 of the 24 that did (RPBE in 4, and rev-vdW-DF2 in 2 if every adsorbate crowds every other), and wrongly in 3 of the 11 that didn't. It was off by 78 K (16%; +58 K) in 18 lowest reported temperatures of growth, against 47 K for guessing, and by 267 K (50%; +255 K) in 8 of decomposition, or 126 K (24%; +37 K) with graphite, against 86 K. Temperatures outside 50 to 650 °C count as those ends, and without graphite 9 of the 15 precursors didn't decompose below 650 °C. Most of the processes that grew the metal burn the ligands of Ru, Rh or Ir, and none confirms the model's growth from a chloride, or of a silicide or an aluminide.", "The model also missed our pass mark on published processes for Co, Cu, Ni, Pt, W and four nitrides, with no silicide or aluminide among them. They were listed beforehand, but the model was then changed after runs on closely related cycles, and a few weren't calculated. In rev-vdW-DF2 it grew the metal in 13 of 15 that did (7 if every adsorbate crowds every other, and 4 in RPBE), though two of those were only a Cu precursor's own decomposition. The count stayed at 13 until more of nitrogen's steps were added, which made it 14, but that came after these results had been seen, so the gain is no test. It grew the metal in just 2 of 12 more that had been set aside as poorer tests. It grew a conducting nitride in 2 of 10 that did, and only from 450 °C. Of 28 that gave an oxide, another nitride or nothing, it wrongly grew the conductor in 11 (4 with that crowding), and nothing in 14. With O₂ or O₃ as the only co-reactant, all 12 processes of Co, Cu, Ni and W really gave oxides, but it gave the metal in 7. It was off by a mean 122 K (23% of the absolute temperature; +89 K with its sign) in 11 lowest reported temperatures of growth, most of all on the nitrides, against 79 K for guessing their median. In 11 temperatures of decomposition, many only bounds and none on Cu or Ni, it was off by 264 K (51%; +264 K), or 135 K (26%; +84 K) with graphite, against 66 K. Those figures count as 650 °C the 2 that didn't grow below that, and the 7 that didn't decompose (1 with graphite).", "Against the tabulated enthalpies of 26 whole reactions of 12 precursors (halides, carbonyls and RuO₄), for each molecule of precursor, the mean absolute error was 1.57 eV (47% of the mean size) in rev-vdW-DF2, 1.59 (47%) in r²SCAN+rVV10, 1.94 (57%) in optB88-vdW and 1.76 (52%) in RPBE. Every one was too far uphill in every method, so the methods' spread doesn't show this error. VASP repeated three of them in all but RPBE, and was a further 0.05 to 0.36 eV uphill (2% to 13% of the error). In rev-vdW-DF2, 93 differences between them of over 0.3 eV (5.1 on average) were 15% off, and 95% had the right sign. So rev-vdW-DF2 missed our pass mark (0.5 eV and 15%). For 3 that burn two precursors' ligands, the mean absolute error was 5.53 eV (8.9% of the mean size) in rev-vdW-DF2, 4.46 (7.1%) in r²SCAN+rVV10, 5.67 (9.1%) in optB88-vdW and 4.88 (7.8%) in RPBE. So rev-vdW-DF2 missed our pass mark (the same).", "Against 15 barriers of small molecules on Ru, Rh, Ir and NiAl, derived from measurements (three are those of functionals that match molecular beams, one of them RPBE), the mean absolute error was 0.41 eV (46% of the mean size) in rev-vdW-DF2, 0.50 (55%) in r²SCAN+rVV10, 0.35 (39%) in optB88-vdW and 0.16 (18%) in RPBE. On average rev-vdW-DF2 put the 7 from the gas 0.56 eV (77%) too low, the 5 splittings on the surface 0.29 eV (31%) too low and the 3 recombinations 0.28 eV (22%) too high. In rev-vdW-DF2, 29 differences between them of over 0.2 eV (0.87 on average) were 58% off, and 86% had the right sign. So rev-vdW-DF2 missed our pass mark (0.2 eV and 25%, with differences under 50% off and 85% right in sign). RPBE met it. Trends between faces are barely tested. No measured case had a halogen, a precursor or a large ligand, or was on Mo or a silicide.", "Against 9 binding energies of H, O and small molecules on Ru, Rh and Ir, derived from measurements, the mean absolute error was 0.33 eV (29% of the mean size) in rev-vdW-DF2, 0.49 (43%) in r²SCAN+rVV10, 0.33 (29%) in optB88-vdW and 0.29 (25%) in RPBE. In rev-vdW-DF2, all of them were too strong. RPBE's error is mostly that of NH₃ and two alkanes, which it binds too weakly or not at all. In rev-vdW-DF2, 7 differences between them of over 0.2 eV (0.61 on average) were 25% off, and 100% had the right sign. So rev-vdW-DF2 missed our pass mark (0.2 eV and 25%, with differences under 50% off and 85% right in sign). Trends between faces are barely tested. No measured case had a halogen, a precursor or a large ligand, or was on Mo or a compound."], "this_network": {"fragments": 27, "steps": {"with a saddle": 33, "with an estimated top": 2, "dropped, since a fragment of theirs falls apart by itself": 1, "left out for want of a value": 1}, "layers": 7, "left_out": ["Si2H6* + F* → SiH3SiH2* + HF*"]}, "how_steps_are_given": "Each functional's list is the reaction energy and the barrier (electronic, in eV), and log10 of the rate constant per second at 200, 300 and 400 °C. All are for the bare face, and count from reactants that lie apart, so crowding changes them. A rate is the constant times each reactant's coverage, and a landing's is for one site at its dose's pressure. The bonds and the prefactor are rev-vdW-DF2's, and the prefactor goes with the electronic barrier at 300 °C. The lists of fastest steps rank only scissions, chosen transfers and desorption, and not additions or most other reverse steps, which may be faster.", "cycle": {"simulation": "rev-vdW-DF2's at 375 °C", "outcome": "self-limited growth", "its last cycle's balance for each Zr atom, to two figures, without traces but with side reactions, which an endless supply of gas can make huge": "ZrF4(g) + 2 Si2H6(g) → ZrSi2(s) + 2 SiF2(g) + 6 H2(g)", "route": "One closed route along that cycle's net flows, for one unit of ZrSi2. Others run beside it, so its net reaction needn't be the balance.", "net": {"reaction": "ZrF4(g) + 2 Si2H6(g) → ZrSi2(s) + 2 SiF2(g) + 6 H2(g)", "electronic energy, and free energy at 200, 300 and 400 °C with each gas at 1 bar, in eV": {"rev-vdW-DF2": [1.54, -1.36, -1.9, -2.45], "r²SCAN+rVV10": [2.22, -0.68, -1.22, -1.76], "optB88-vdW": [1.93, -0.97, -1.51, -2.06], "RPBE": [2.56, -0.33, -0.88, -1.42]}, "agreement": "The functionals agree on the sign at 300 °C, where they differ by up to 1.02 eV, or 74% of its mean size."}, "doses": [{"dose": "ZrF4", "sum": "ZrF4(g) + 4 Si* → ZrSi2(s) + 2 SiF2(g)", "steps": [{"step": "ZrF4(g) → ZrF4*", "rev-vdW-DF2": [-1.19, 0.0, 3.8, 3.8, 3.7], "r²SCAN+rVV10": [-1.5, 0.0, 3.5, 3.7, 3.7], "optB88-vdW": [-1.26, 0.0, 3.8, 3.8, 3.7], "RPBE": [0.11, 0.11, -2.5, -2.0, -1.7]}, {"step": "ZrF4* + Si* → ZrF3* + SiF*", "times": "2", "note": "Its top is the highest of several saddles.", "rev-vdW-DF2": [-0.22, 0.71, 6.6, 7.9, 8.9], "r²SCAN+rVV10": [-0.24, 0.77, 5.9, 7.4, 8.4], "optB88-vdW": [-0.09, 0.69, 6.9, 8.1, 9.0], "RPBE": [-0.49, 0.35, 10.5, 11.1, 11.6], "bonds_at_the_saddle": "Zr–F 2.08 Å, F–Si 1.99 Å", "log10_prefactor": 14.2}, {"step": "ZrF3* → ZrF2* + F*", "rev-vdW-DF2": [0.29, 0.96, 2.8, 4.6, 5.8], "r²SCAN+rVV10": [0.25, 1.03, 2.0, 3.9, 5.2], "optB88-vdW": [0.35, 0.97, 2.7, 4.5, 5.7], "RPBE": [0.26, 0.88, 3.6, 5.3, 6.4], "bonds_at_the_saddle": "Zr–F 2.28 Å", "log10_prefactor": 13.0}, {"step": "ZrF2* → ZrF* + F*", "rev-vdW-DF2": [0.24, 0.83, 4.0, 5.5, 6.6], "r²SCAN+rVV10": [0.23, 0.89, 3.3, 5.0, 6.1], "optB88-vdW": [0.26, 0.82, 4.1, 5.6, 6.6], "RPBE": [0.22, 0.68, 5.6, 6.8, 7.7], "bonds_at_the_saddle": "Zr–F 2.66 Å", "log10_prefactor": 12.8}, {"step": "ZrF* → Zr* + F*", "rev-vdW-DF2": [0.88, 1.68, -5.7, -2.5, -0.4], "r²SCAN+rVV10": [0.84, 1.74, -6.3, -3.1, -0.8], "optB88-vdW": [0.91, 1.68, -5.7, -2.6, -0.4], "RPBE": [1.07, 1.78, -6.7, -3.4, -1.1], "bonds_at_the_saddle": "Zr–F 2.95 Å", "log10_prefactor": 12.3}, {"step": "ZrF3* + F* → ZrF4*", "note": "Its top isn't a converged saddle, but is held where a learned potential's was.", "rev-vdW-DF2": [0.19, 0.68, 6.5, 7.7, 8.6], "r²SCAN+rVV10": [0.24, 0.75, 5.7, 7.1, 8.1], "optB88-vdW": [0.13, 0.62, 7.0, 8.2, 9.0], "RPBE": [0.32, 0.32, 9.3, 9.9, 10.4], "log10_prefactor": 13.7}, {"step": "SiF* + F* → SiF2*", "times": "2", "rev-vdW-DF2": [0.26, 0.86, 3.6, 5.2, 6.4], "r²SCAN+rVV10": [0.24, 1.02, 1.9, 3.8, 5.1], "optB88-vdW": [0.18, 0.82, 4.0, 5.6, 6.6], "RPBE": [0.15, 0.88, 3.4, 5.0, 6.2], "bonds_at_the_saddle": "Si–F 2.25 Å", "log10_prefactor": 12.8}, {"step": "SiF2* → SiF2(g)", "times": "2", "rev-vdW-DF2": [2.09, 2.09, -4.5, -0.8, 1.7], "r²SCAN+rVV10": [2.57, 2.57, -9.6, -5.0, -1.8], "optB88-vdW": [2.03, 2.03, -3.9, -0.3, 2.2], "RPBE": [1.71, 1.71, -0.5, 2.5, 4.5], "log10_prefactor": 17.5}, {"step": "Zr* → Zr(s)", "reaction_energy_eV": {"rev-vdW-DF2": 0.42, "r²SCAN+rVV10": 0.54, "optB88-vdW": 0.37, "RPBE": 0.44}}, {"step": "1/2 Zr(s) + Si* → 1/2 ZrSi2(s)", "times": "2", "reaction_energy_eV": {"rev-vdW-DF2": -0.78, "r²SCAN+rVV10": -0.8, "optB88-vdW": -0.73, "RPBE": -0.72}}]}, {"dose": "Si2H6", "sum": "2 Si2H6(g) → 6 H2(g) + 4 Si*", "steps": [{"step": "Si2H6(g) → Si2H6*", "times": "2", "rev-vdW-DF2": [-0.55, 0.0, 5.0, 5.0, 4.9], "r²SCAN+rVV10": [-0.53, 0.0, 5.0, 5.0, 4.9], "optB88-vdW": [-0.52, 0.0, 5.0, 5.0, 4.9], "RPBE": [0.39, 0.39, -2.9, -2.0, -1.3]}, {"step": "Si2H6* → SiH3SiH2* + H*", "times": "2", "rev-vdW-DF2": [-1.4, 0.08, 12.1, 12.2, 12.2], "r²SCAN+rVV10": [-1.55, 0.1, 12.0, 12.0, 12.1], "optB88-vdW": [-1.3, 0.16, 11.3, 11.5, 11.6], "RPBE": [-1.33, 0.08, 12.1, 12.2, 12.2], "bonds_at_the_saddle": "Si–H 1.78 Å", "log10_prefactor": 12.9}, {"step": "SiH3SiH2* → SiH2* + SiH3*", "times": "2", "rev-vdW-DF2": [-0.72, 0.48, 7.9, 8.7, 9.3], "r²SCAN+rVV10": [-0.89, 0.5, 7.7, 8.6, 9.2], "optB88-vdW": [-0.66, 0.54, 7.3, 8.3, 9.0], "RPBE": [-0.7, 0.51, 7.6, 8.5, 9.2], "bonds_at_the_saddle": "Si–Si 2.69 Å", "log10_prefactor": 13.0}, {"step": "SiH3* → SiH2* + H*", "times": "2", "rev-vdW-DF2": [-0.27, 0.48, 8.3, 9.1, 9.6], "r²SCAN+rVV10": [-0.37, 0.5, 8.2, 9.0, 9.5], "optB88-vdW": [-0.17, 0.59, 7.2, 8.2, 8.8], "RPBE": [-0.21, 0.56, 7.5, 8.4, 9.1], "bonds_at_the_saddle": "Si–H 2.18 Å", "log10_prefactor": 13.3}, {"step": "SiH2* → SiH* + H*", "times": "4", "rev-vdW-DF2": [-0.47, 0.27, 10.9, 11.3, 11.6], "r²SCAN+rVV10": [-0.57, 0.28, 10.8, 11.3, 11.6], "optB88-vdW": [-0.46, 0.3, 10.6, 11.1, 11.4], "RPBE": [-0.48, 0.26, 11.0, 11.4, 11.7], "bonds_at_the_saddle": "Si–H 2.05 Å", "log10_prefactor": 13.7}, {"step": "SiH* → Si* + H*", "times": "4", "rev-vdW-DF2": [-0.23, 0.49, 8.5, 9.3, 9.8], "r²SCAN+rVV10": [-0.21, 0.64, 6.9, 7.9, 8.7], "optB88-vdW": [-0.22, 0.51, 8.2, 9.1, 9.7], "RPBE": [-0.18, 0.52, 8.1, 8.9, 9.6], "bonds_at_the_saddle": "Si–H 2.09 Å", "log10_prefactor": 13.6}, {"step": "2 H* → H2*", "times": "6", "rev-vdW-DF2": [0.97, 1.3, 0.1, 2.5, 4.1], "r²SCAN+rVV10": [1.15, 1.46, -1.6, 1.0, 2.9], "optB88-vdW": [0.96, 1.33, -0.2, 2.1, 3.8], "RPBE": [0.93, 1.29, 0.2, 2.5, 4.1], "bonds_at_the_saddle": "H–H 1.20 Å", "log10_prefactor": 13.8}, {"step": "H2* → H2(g)", "times": "6", "rev-vdW-DF2": [0.14, 0.14, 13.0, 13.1, 13.1], "r²SCAN+rVV10": [0.17, 0.17, 13.0, 13.1, 13.1], "optB88-vdW": [0.11, 0.11, 13.0, 13.1, 13.1], "RPBE": [-0.06, 0.0, 13.0, 13.1, 13.1], "log10_prefactor": 14.3}]}]}, "competing_reactions": {"fastest_steps_of_each_reactant_and_ligand": {"ZrF4*": [{"step": "ZrF4* → ZrF3* + F*", "note": "Its top isn't a converged saddle, but is held where a learned potential's was.", "rev-vdW-DF2": [-0.19, 0.49, 8.8, 9.7, 10.3], "r²SCAN+rVV10": [-0.24, 0.51, 8.5, 9.5, 10.2], "optB88-vdW": [-0.13, 0.49, 8.7, 9.7, 10.3], "RPBE": [-0.32, 0.0, 13.0, 13.1, 13.1], "log10_prefactor": 14.0}, {"step": "ZrF4* + Si* → ZrF3* + SiF*", "values": "as above"}, {"step": "ZrF4* → ZrF4(g)", "rev-vdW-DF2": [1.19, 1.19, 5.4, 7.4, 8.8], "r²SCAN+rVV10": [1.5, 1.5, 2.1, 4.7, 6.5], "optB88-vdW": [1.26, 1.26, 4.7, 6.9, 8.4], "RPBE": [-0.11, 0.0, 13.0, 13.1, 13.1], "log10_prefactor": 17.9}], "Si2H6*": [{"step": "Si2H6* → SiH3SiH2* + H*", "values": "as above"}, {"step": "Si2H6* → Si2H6(g)", "rev-vdW-DF2": [0.55, 0.55, 10.9, 11.8, 12.4], "r²SCAN+rVV10": [0.53, 0.53, 11.0, 11.9, 12.5], "optB88-vdW": [0.52, 0.52, 11.2, 12.0, 12.5], "RPBE": [-0.39, 0.0, 13.0, 13.1, 13.1], "log10_prefactor": 16.6}, {"step": "Si2H6* → 2 SiH3*", "note": "Its top is the highest of several saddles.", "rev-vdW-DF2": [-1.85, 0.13, 11.3, 11.5, 11.7], "r²SCAN+rVV10": [-2.07, 0.12, 11.4, 11.6, 11.7], "optB88-vdW": [-1.8, 0.1, 11.5, 11.7, 11.9], "RPBE": [-1.82, 0.01, 12.5, 12.5, 12.5], "bonds_at_the_saddle": "Si–Si 2.37 Å", "log10_prefactor": 12.6}]}, "the_precursor_alone": {"about": "One dose and purge of the precursor on the clean face at 400 °C, in rev-vdW-DF2's simulation.", "gases_given_off_less_taken_up_per_nm2": {"SiF2(g)": 0.015, "ZrF4(g)": -0.012}, "left_on_each_nm2": {"Si*": 4.9}, "one_of_its_routes": "2 ZrSi2(s) + ZrF4(g) → 3 ZrSi(s) + SiF2(g) + 2 F*", "steps": [{"step": "ZrF4(g) → ZrF4*", "values": "as above"}, {"step": "ZrF4* + Si* → ZrF3* + SiF*", "values": "as above"}, {"step": "ZrF3* → ZrF2* + F*", "values": "as above"}, {"step": "ZrF2* → ZrF* + F*", "values": "as above"}, {"step": "ZrF* → Zr* + F*", "values": "as above"}, {"step": "SiF* + F* → SiF2*", "values": "as above"}, {"step": "SiF2* → SiF2(g)", "values": "as above"}, {"step": "Zr* → Zr(s)", "values": "as above"}, {"step": "ZrSi2(s) → ZrSi(s) + Si*", "times": "3", "reaction_energy_eV": {"rev-vdW-DF2": -0.1, "r²SCAN+rVV10": -0.19, "optB88-vdW": -0.13, "RPBE": -0.17}}, {"step": "1/2 Zr(s) + Si* → 1/2 ZrSi2(s)", "times": "2", "values": "as above"}]}, "by_thermodynamics": {"about": "Each reactant's most favourable overall reaction by itself or with the film, whatever its rate, among the calculated solids and this network's gases, by rev-vdW-DF2's free energy at 300 °C.", "ZrF4": {"reaction": "ZrF4(g) → ZrF4(s)", "electronic energy, and free energy at 200, 300 and 400 °C with each gas at 1 bar, in eV": {"rev-vdW-DF2": [-1.95, -0.85, -0.63, -0.42], "r²SCAN+rVV10": [-2.63, -1.52, -1.31, -1.09], "optB88-vdW": [-2.24, -1.14, -0.93, -0.71], "RPBE": [-0.47, 0.64, 0.85, 1.06]}, "agreement": "The functionals disagree on the sign at 300 °C, where they differ by up to 2.16 eV, or 232% of its mean size."}, "Si2H6": {"reaction": "Si2H6(g) → 2 Si(s) + 3 H2(g)", "electronic energy, and free energy at 200, 300 and 400 °C with each gas at 1 bar, in eV": {"rev-vdW-DF2": [-0.58, -1.56, -1.74, -1.92], "r²SCAN+rVV10": [-0.48, -1.46, -1.64, -1.82], "optB88-vdW": [-0.52, -1.49, -1.67, -1.86], "RPBE": [-0.12, -1.1, -1.28, -1.46]}, "agreement": "The functionals agree on the sign at 300 °C, where they differ by up to 0.46 eV, or 29% of its mean size."}}, "decomposition_in_the_gas": {"method": "Single points in Gaussian bases in our DFT code, on PBE0-D3(BJ) structures, for the single steps that a search with the learned potential OrbMol-v2 found likeliest. Saddles have transition-state theory's rates, and bonds that break without one a ceiling, from rejoining at every collision. The rates are for 10 Pa of the vapour in 100 Pa of N2, and are forward ones alone, so less is lost where the products rejoin. Surfaces, chains and routes of several steps aren't counted, and can be far faster. Against 5 measured rates of silanes' and aluminium alkyls' eliminations at high pressure, the rates were off by a mean factor of 18.1 in ωB97M-V, 19.8 in PBE0-D3(BJ) and 86.0 in r²SCAN-D4. As free-energy barriers, in ωB97M-V, 8 differences between them of over 0.2 eV (0.68 on average) were 29% off, and 100% had the right sign. So ωB97M-V missed our pass mark (tenfold, with differences under 50% off and 85% right in sign). No transition metal's rate was checked, nor the slowing at low pressure. These rates aren't in the simulation.", "ZrF4": {"fastest_at_400_°C": "ZrF4 → ZrF3 + F", "log10 of a ceiling on the calculated channels' forward rate per second at 200, 300 and 400 °C": {"ωB97M-V": [-54.4, -41.9, -33.3], "PBE0-D3(BJ)": [-52.9, -40.7, -32.3], "r²SCAN-D4": [-54.2, -41.8, -33.2], "ωB97M(2)": [-54.0, -41.6, -33.0], "CCSD(T)": [-54.4, -41.8, -33.2]}, "notes_on_the_results": {"doubts": ["The splitting of Zr2F8 isn't counted as decomposition. In ωB97M-V, 6.75% of the formula units in 10 Pa are single ZrF4 at 100 °C, and 100% at 400 °C. The total lacks their reactions with each other, and the oligomers' own channels."]}}, "Si2H6": {"fastest_at_400_°C": "Si2H6 → SiH4 + SiH2", "doubts": ["Some of these results are doubtful; see the notes after them."], "log10 of the calculated channels' forward rate per second at 200, 300 and 400 °C": {"ωB97M-V": [-7.6, -3.8, -1.2], "PBE0-D3(BJ)": [-9.8, -5.4, -2.5], "r²SCAN-D4": [-9.9, -5.5, -2.6], "ωB97M(2)": [-8.0, -4.1, -1.5], "CCSD(T)": [-8.0, -4.1, -1.5]}, "notes_on_the_results": {"doubts": ["This molecule is one of the check's. At 327 °C and high pressure, ωB97M-V's rate for single molecules is 25 times too fast."]}}}}, "simulated_growth": {"about": "Simulated every 25 °C. Growth is the metal's atoms a nm² in the last cycle, and counts from 0.15. It's unlimited, as in chemical vapour deposition, if it's over 30 or if a dose of the precursor by itself still deposits over a quarter as much after 200 to 1,900 s of it, on the shared steps, which lack any traps or routes that this cycle's add. That deposit may then still be changing, by tenfold or more. What one reactant deposits otherwise is named at about that share, and etching is a net loss of the metal. Such rates assume an endless supply of gas. Self-limited growth needn't be saturated, since the cycle may clear the residues that stop a reactant by itself. A window is where growth is self-limited, the metal's share of the deposit is within 9 at.% of the film's, the precursor doesn't go on depositing with its residues, and no foreign solid is named. One is named only if it's favoured at the end of every dose (in unlimited growth, of the precursor's), among the elements and the incomplete set of compounds, nearly all binary, that were calculated. The face also has to hold over one atom a nm² of each of its foreign elements, even if only in whole ligands, so a solid may be favoured within a window too. Of several, the one that gains most for each of its atoms is named, though another may be more stable. All four functionals put every checked deposition from a halide, a carbonyl or RuO4 too far uphill, by about half of its enthalpy's mean size, so a lack of growth, or etching, may be false even where they agree.", "doubt": "In rev-vdW-DF2 ZrF4's dose is over 10,000 times its vapour pressure at 50 to 225 °C, so it would probably just condense there. The model doesn't let it, so any growth there may be false. Whether rev-vdW-DF2 has a window rests on which adsorbates are assumed to crowd each other.", "rev-vdW-DF2": {"°C": [100, 150, 200, 250, 300, 350, 400], "Zr in a cycle": [0, 0, 0, 0, 0.063, 0.58, 1.7], "Si in a cycle": [0, 0, 0, 0.0075, 0.13, 1.2, 3.4], "Zr from the precursor alone": [0, 0, 0, 0, 0, 0.0075, 0.005], "at_300_°C_where_the_cycles_give_no_growth": {"left_on_each_nm2": {"Si*": 16, "ZrF*": 1.1}, "most_limiting_step": "ZrF* → Zr* + F*, in the dose and purge of Si2H6. Its barrier on the bare face is 1.68 eV. Made ten times faster both ways, it raises the growth a few cycles later from 0.063 to 0.28, the most of 10 tried that pile up no residue. Over the last 20 of 200 more cycles the mean growth is 0.28 with that haste, and 0.063 without. It makes a bare adatom, which real growth may not need."}}, "r²SCAN+rVV10": {"°C": [100, 150, 200, 250, 300, 350, 400], "Zr in a cycle": [0, 0, 0, 0, 0.022, 0.33, 0.93], "Si in a cycle": [0, 0, 0, 0, 0.045, 0.66, 1.9], "Zr from the precursor alone": [0, 0, 0, 0, 0.0054, 0, 0], "at_325_°C_where_the_cycles_give_no_growth": {"left_on_each_nm2": {"Si*": 16, "ZrF*": 1.2}, "most_limiting_step": "ZrF* → Zr* + F*, in the dose and purge of Si2H6. Its barrier on the bare face is 1.74 eV. Made ten times faster both ways, it raises the growth a few cycles later from 0.097 to 0.63, the most of 13 tried that pile up no residue. Over the last 20 of 200 more cycles the mean growth is 0.63 with that haste, and 0.097 without. It makes a bare adatom, which real growth may not need."}}, "optB88-vdW": {"°C": [100, 150, 200, 250, 300, 350, 400], "Zr in a cycle": [0, 0, 0, 0, 0.085, 0.81, 2.2], "Si in a cycle": [0, 0, 0, 0.0073, 0.17, 1.6, 4.3], "Zr from the precursor alone": [0, 0, 0, 0, 0.0071, 0.025, 0.01], "at_300_°C_where_the_cycles_give_no_growth": {"left_on_each_nm2": {"Si*": 16, "ZrF*": 1.4}, "most_limiting_step": "ZrF* → Zr* + F*, in the dose and purge of Si2H6. Its barrier on the bare face is 1.68 eV. Made ten times faster both ways, it raises the growth a few cycles later from 0.085 to 0.43, the most of 10 tried that pile up no residue. Over the last 20 of 200 more cycles the mean growth is 0.43 with that haste, and 0.085 without. It makes a bare adatom, which real growth may not need."}}, "RPBE": {"outcomes": {"50 to 475 °C": "no growth of ZrSi2", "500 to 650 °C": "self-limited growth, off the film's composition"}, "°C": [100, 150, 200, 250, 300, 350, 400], "Zr in a cycle": [0, 0, 0, 0, 0, 0, 0.013], "Si in a cycle": [0, 0, 0, 0, 0, 0.0083, 0.012], "Zr from the precursor alone": [0, 0, 0, 0, 0, 0, 0.0053], "at_400_°C_where_the_cycles_give_no_growth": {"left_on_each_nm2": {"Si*": 6.6}, "most_limiting_step": "SiF* + F* → SiF2*, in the dose and purge of ZrF4. Its barrier on the bare face is 0.88 eV. Made ten times faster both ways, it raises the growth a few cycles later from 0.013 to 0.028, the most of 10 tried that pile up no residue. Over the last 20 of 200 more cycles the mean growth is 0.026 with that haste, and 0.013 without."}}, "rev-vdW-DF2, if every adsorbate crowds every other": {"50 to 525 °C": "no growth of ZrSi2", "550 to 600 °C": "self-limited growth", "625 to 650 °C": "self-limited growth; a dose converts or removes nearly all of the main solid within reach, so the amounts may depend on that assumed depth"}}, "one_simulated_cycle": {"about": "Cycle 4 of rev-vdW-DF2's simulation at 375 °C, on each nm². Only the largest amounts are given.", "doses": [{"dose": "ZrF4", "gases_given_off_less_taken_up": {"SiF2(g)": 2.2, "ZrF4(g)": -1.2}, "left_after_its_purge": {"Si*": 13, "ZrF*": 0.5}, "change_in_solids": {"ZrSi2(s)": 0.76}}, {"dose": "Si2H6", "gases_given_off_less_taken_up": {"H2(g)": 6.7, "Si2H6(g)": -2.2, "ZrF4(g)": 0.12}, "left_after_its_purge": {"Si*": 16}, "change_in_solids": {"ZrSi2(s)": 0.36}}]}, "simulated_window_up_to_400_°C": {"rev-vdW-DF2": "325 to 400 °C", "r²SCAN+rVV10": "350 to 400 °C", "optB88-vdW": "325 to 400 °C", "RPBE": "none", "agreement": "The functionals disagree on whether there is one.", "rev-vdW-DF2, if every adsorbate crowds every other": "none", "rev-vdW-DF2, if the steps whose tops weren't found have no barrier": "325 to 400 °C", "rev-vdW-DF2, if a metal atom can join or leave the film with one halogen, as at a kink": "175 to 400 °C"}}